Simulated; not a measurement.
{"material": "amorphous Si₇₅Mg₂₅ oxide", "nominal_atomic_percent": {"Mg": 9.09, "O": 63.64, "Si": 27.27}, "how_its_cells_were_made": "The learned potential PET-MAD-S 1.6 cooled 6 melts of about 99 atoms (starting temperature 3600 to 4400 K) at 79 to 96 K/ps, with its pressure corrected to DFT's, to 45% of their starting temperature, and then to 300 K in a few ps. VASP, in r²SCAN+rVV10 without spin, then relaxed each glass's atoms and volume at 0 K. Springs kept the hot anions from pairing. So fast a quench leaves more disorder than a real glass has, and the composition may really crystallise or unmix.", "cell": "Number 1 of 6. One cell's values scatter about the glass's.", "atoms_in_the_cell": {"Mg": 9, "O": 63, "Si": 27}, "structure": {"method": "A learned potential's quench, last relaxed in r²SCAN+rVV10 by our DFT code.", "cubic_cell_side_angstrom": 11.075, "positions_angstrom": {"Mg": [[3.06, 8.56, 3.9], [5.73, 9.33, 4.7], [5.22, 10.56, 7.87], [5.22, 5.02, 8.71], [4.17, 0.64, 10.55], [8.42, 5.46, 9.46], [8.5, 8.26, 10.28], [10.07, 1.29, 5.92], [8.28, 10.18, 2.44]], "O": [[5.39, 10.88, 5.86], [8.26, 9.84, 9.25], [5.84, 8.63, 8.26], [0.91, 1.89, 4.11], [2.61, 3.04, 7.68], [2.14, 3.31, 10.26], [6.37, 5.43, 10.22], [6.45, 7.95, 10.9], [0.91, 6.01, 4.63], [0.87, 4.78, 8.34], [4.44, 1.15, 3.71], [9.41, 4.91, 7.77], [4.04, 7.63, 9.94], [6.85, 3.13, 1.35], [2.31, 0.86, 6.15], [3.8, 0.77, 8.38], [2.83, 7.54, 7.6], [3.26, 5.68, 5.81], [5.0, 10.12, 9.99], [4.81, 6.59, 1.19], [9.99, 6.74, 2.95], [7.81, 3.09, 9.21], [4.53, 9.62, 3.11], [10.43, 9.36, 3.07], [7.67, 9.77, 4.23], [7.23, 5.77, 1.55], [5.26, 4.64, 2.86], [8.72, 1.73, 0.11], [3.6, 0.43, 1.27], [9.4, 1.06, 8.66], [10.31, 3.31, 9.57], [1.39, 7.16, 9.83], [7.8, 7.13, 8.7], [7.33, 5.97, 6.56], [1.34, 8.51, 4.66], [8.61, 10.72, 6.65], [0.32, 7.78, 1.03], [6.82, 0.83, 8.22], [4.48, 2.21, 6.14], [9.81, 6.6, 10.37], [2.33, 3.99, 3.89], [10.8, 2.76, 6.91], [8.1, 3.49, 6.05], [6.61, 1.93, 4.67], [7.13, 0.42, 1.72], [7.78, 4.05, 3.57], [4.31, 8.09, 5.4], [0.75, 5.22, 0.41], [5.22, 6.5, 7.37], [6.09, 1.59, 10.58], [3.18, 4.61, 1.2], [9.81, 8.72, 5.52], [7.19, 8.45, 6.26], [2.36, 10.8, 3.6], [3.24, 5.36, 9.04], [10.79, 4.18, 3.33], [5.27, 3.15, 8.57], [1.26, 2.93, 1.67], [0.2, 10.83, 5.16], [3.19, 6.35, 3.26], [8.87, 8.64, 1.24], [9.17, 1.78, 4.32], [9.54, 5.58, 5.22]], "Si": [[8.56, 5.01, 6.34], [10.54, 5.64, 4.0], [1.02, 3.23, 3.25], [2.23, 4.06, 8.82], [6.8, 7.33, 7.45], [1.59, 0.57, 4.74], [3.83, 11.06, 2.76], [8.27, 11.03, 8.26], [6.22, 6.41, 0.41], [0.25, 6.66, 10.91], [2.4, 5.49, 4.46], [5.25, 1.24, 5.11], [9.13, 2.25, 9.72], [4.1, 5.51, 2.15], [6.41, 2.22, 9.07], [6.8, 4.39, 2.35], [11.06, 9.26, 4.62], [3.92, 7.01, 6.5], [8.34, 9.4, 5.65], [1.8, 4.02, 0.62], [10.65, 3.85, 8.02], [5.34, 8.61, 9.82], [10.15, 8.09, 2.04], [7.96, 2.76, 4.59], [3.33, 1.7, 7.15], [7.19, 1.65, 0.78], [2.81, 6.99, 9.12]]}}, "density": {"method": "The volume that VASP's r²SCAN+rVV10 gave after the learned potential's quench.", "known_error": "It was 4% from the measured density (root mean square) in 45 oxide glasses and dense films.", "g_per_cm3": 2.43}, "thermal_conductivity": {"method": "Calculated by the harmonic theory of Allen and Feldman, in r²SCAN+rVV10 without spin, by our plane-wave PAW DFT code. That relaxed the cell's atoms again at its volume, to 0.003 eV/Å, and found its force constants by perturbation theory, at 500 eV and Γ. They were interpolated to 4×4×4 wavevectors, with the long-ranged forces of the Born charges. A mode's diffusivity sums its couplings to the others by the heat flux, and we gave that sum's delta function a Gaussian's standard deviation of 1.5 meV, which is four spacings of the lower half of the modes. The modes have Bose–Einstein statistics, and the structure is frozen at every temperature. Anharmonicity, the long free paths of sound waves, any electrons' heat and a film's interfaces are left out.", "known_error": "It usually reads low, and it failed its check on films. For about 55 bulk oxide glasses at room temperature, it gave a median 0.8 of the measured value, and 0.65 to 1.1 for eight in ten. About a quarter of those were measured as diffusivities, which we multiplied by our own heat capacities. For 19 oxide and nitride films the median was 0.8 too, but that range was 0.5 to 1.6, and it predicted the changes between one laboratory's films no better than assuming none. In–Zn and In–Ga–Zn oxides read 0.45 to 0.75, and no oxide of Hf or Zr could be checked. Other temperatures are nearly unchecked, and the cold values can be much lower still, as Si₃N₄'s was at 100 K.", "cautions": ["Some of these results are doubtful; see the notes after them."], "at_300_k_w_per_m_k": 0.919, "along_x_y_and_z_at_300_k_w_per_m_k": [0.917, 0.854, 0.986], "by_temperature_w_per_m_k": {"100 K": 0.458, "150 K": 0.64, "200 K": 0.765, "250 K": 0.854, "300 K": 0.919, "400 K": 1.01, "500 K": 1.06, "600 K": 1.1}, "notes_on_the_results": {"cautions": ["In this cell, some interpolated modes away from Γ are imaginary, and are left out."]}}, "dielectric_response": {"method": "Perturbation theory in r²SCAN+rVV10 by our DFT code, on a shifted 2×2×2 mesh, with the ions' part from the harmonic modes at Γ. One soft mode can dominate that part in a cell.", "known_error": "These weren't themselves checked against measurements. In 356 oxide cells both constants were a median 2% above those of a method in VASP, whose static constant erred by about 25% against measured oxides. That one was 1.6 to 1.8 times too high for five of nine films with much La or Zr, and only 0.4 to 0.6 of the four highest measured constants, those of Nb₂O₅, SrTa₂O₆, LaLuO₃ and a bismuth borate.", "electronic_dielectric_constant": 2.3, "static_dielectric_constant": 5.33, "mean_born_charges_e": {"Mg": 2.02, "O": -1.63, "Si": 3.13}}, "run_times": ["r²SCAN+rVV10 relaxation, perturbation theory with a field and Allen–Feldman sums in our DFT code (99 atoms): 384 s on 16 vCPUs (AMD EPYC)."]}